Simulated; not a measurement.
{"material": "amorphous Nd₀.₆Ta₀.₄O₁.₁₆N₀.₅ on GaN", "family": "amorphous insulators on GaN and silicon carbide", "design": {"channel": "GaN", "host": "Nd", "guest": "Ta", "share": 0.4, "nitrogen": 0.3}, "what": "one cell of amorphous Nd₀.₆Ta₀.₄O₁.₁₆N₀.₅", "formula": "Nd21Ta14N17O41", "method": "Quenched from the melt with the learned potential PET-MAD, which also gave the vibrations, and relaxed with its cell in r²SCAN (our DFT code). The gap with vibrations is from one snapshot, so its difference from the gap at rest is noisy. A gap is at Γ. It passes over one filled level for every 20 anions, and up to as many empty ones that are spread over fewer than ten atoms. The optical permittivity is from r²SCAN in VASP.", "check_against_measurements": {"summary": "Barriers for holes were compared with 18 photoemission values from three groups, mostly of simple oxides on GaN. A change of insulator within one group's values was 0.63 eV off, against 1.03 eV for predicting no change, but among the metal oxides alone it was hardly better than predicting no change. Barriers for electrons failed the same check (1.6 eV off, no better than no change), and oxynitrides, the interface's own dipole and the other properties are unchecked.", "properties": {"barrier for holes": {"bar": "missed, with an error in a change of 0.63 eV, where 0.5 was allowed and predicting no change gives 1.03", "least_change_taken_as_resolved": "0.65 eV"}}, "failed": {"barrier for electrons": "an error in a change of 1.63 eV, against a bar of 0.50 and 1.60 for predicting no change"}}, "known_limit": "Against 12 measured cases on GaN and SiC, ten of this method's conduction edges were within about 0.8 eV, as often high as low. MgO's was about 3 eV too low, and that of an oxide of Al and Ti 1.5 eV too high. So a change in the barrier for electrons between insulators was no better than predicting none. Where our DFT code holds a lanthanide's 4f shell in the core, it uses pslibrary's PAW files with an added f projector. That projector was set by agreement with VASP, so a repeat in VASP isn't wholly independent.", "caveats": ["The learned potential treated Nd as La. DFT has Nd with its 4f shell in the core, so the edges leave out any 4f levels.", "By our own rule, a cell is partly crystallised if its cations' strongest Bragg peak is over half a perfect crystal's. Glassy ones have 0.15 to 0.4 of it, and some lie between.", "The hybrid's gaps of these glasses can miss those of real films by about 2 eV either way. Silica's is 9.9 eV against a measured 8.9 (Afanas'ev and Stesmans, 2000), and MgO's barriers on GaN are 2.3 eV for holes and 0.1 for electrons, against a measured 1.2 and 2.8 (Supardan and colleagues, 2019)."], "quench_ps": 15.3, "partly_crystallised": false, "density_g_cm3": 7.473, "optical_permittivity_zz": 4.868, "gap_ev": {"r2scan": 2.991, "hse06": 3.783, "dielectric_dependent_pbe0": 4.19, "dielectric_dependent_pbe0_with_vibrations": 4.086}, "cations": {"Nd": {"anions_around": 6.762, "median_bond_angstrom": 2.481}, "Ta": {"anions_around": 5.071, "median_bond_angstrom": 1.95}}, "largest_force_left_ev_angstrom": 0.05, "structure_from_learned_potential": {"lattice_angstrom": [[11.42, 0.0, 0.0], [0.0, 11.42, 0.0], [0.0, 0.0, 11.42]], "sites_fractional": [["Nd", 0.1816, 0.0821, 0.8235], ["O", 0.0665, 0.0641, 0.5201], ["Ta", 0.7053, 0.5375, 0.17], ["Nd", 0.956, 0.013, 0.3276], ["O", 0.5857, 0.4626, 0.2421], ["Nd", 0.4729, 0.8238, 0.7022], ["Ta", 0.8353, 0.7409, 0.309], ["Ta", 0.936, 0.1365, 0.6141], ["N", 0.4312, 0.2345, 0.7876], ["Nd", 0.2908, 0.58, 0.5254], ["N", 0.4608, 0.9194, 0.2147], ["O", 0.3013, 0.746, 0.6383], ["Nd", 0.4738, 0.3224, 0.3513], ["Ta", 0.4608, 0.1124, 0.6694], ["N", 0.7811, 0.6952, 0.4687], ["N", 0.3357, 0.3496, 0.5617], ["O", 0.3799, 0.7425, 0.8754], ["Nd", 0.9831, 0.8933, 0.0237], ["N", 0.1487, 0.9025, 0.1914], ["O", 0.7741, 0.8821, 0.9524], ["Nd", 0.3337, 0.8609, 0.0417], ["N", 0.127, 0.3908, 0.136], ["Nd", 0.6846, 0.9872, 0.1366], ["O", 0.1833, 0.3015, 0.8006], ["O", 0.3522, 0.0793, 0.9812], ["Ta", 0.9367, 0.7424, 0.5707], ["Ta", 0.1233, 0.7634, 0.2815], ["O", 0.6798, 0.6981, 0.2198], ["Nd", 0.7516, 0.0539, 0.8264], ["Ta", 0.4716, 0.0008, 0.3571], ["O", 0.7678, 0.2757, 0.3946], ["Nd", 0.1696, 0.2386, 0.4665], ["O", 0.582, 0.3505, 0.9405], ["Nd", 0.1777, 0.708, 0.8046], ["O", 0.6313, 0.6753, 0.7076], ["O", 0.1654, 0.8917, 0.9147], ["Ta", 0.2067, 0.4597, 0.2682], ["Ta", 0.6966, 0.1525, 0.471], ["O", 0.2025, 0.5094, 0.7002], ["Nd", 0.2239, 0.907, 0.5241], ["N", 0.3208, 0.0173, 0.6684], ["O", 0.8473, 0.5592, 0.2735], ["O", 0.66, 0.5697, 0.0098], ["O", 0.8304, 0.0468, 0.4956], ["O", 0.5006, 0.6332, 0.4898], ["O", 0.0776, 0.8004, 0.6338], ["N", 0.814, 0.4183, 0.0991], ["N", 0.2516, 0.7468, 0.3821], ["O", 0.3481, 0.3487, 0.9826], ["N", 0.6939, 0.4655, 0.5479], ["Ta", 0.4676, 0.2017, 0.9811], ["Nd", 0.2482, 0.1288, 0.1786], ["O", 0.0099, 0.3931, 0.937], ["O", 0.2053, 0.5324, 0.9457], ["Ta", 0.1803, 0.365, 0.9753], ["O", 0.1493, 0.613, 0.2014], ["N", 0.8834, 0.0468, 0.1296], ["O", 0.9566, 0.5823, 0.6035], ["O", 0.978, 0.6885, 0.9118], ["O", 0.0714, 0.1735, 0.2776], ["O", 0.602, 0.1068, 0.977], ["N", 0.5719, 0.0054, 0.7273], ["Nd", 0.0093, 0.4218, 0.7382], ["O", 0.28, 0.3052, 0.2982], ["O", 0.4459, 0.4824, 0.7536], ["O", 0.7899, 0.4703, 0.8161], ["O", 0.806, 0.2399, 0.9258], ["O", 0.3986, 0.6804, 0.1098], ["O", 0.779, 0.8911, 0.2949], ["O", 0.8438, 0.8059, 0.6871], ["O", 0.7674, 0.1938, 0.6499], ["O", 0.3288, 0.0871, 0.3784], ["Nd", 0.4582, 0.7125, 0.2954], ["Nd", 0.4345, 0.5526, 0.9621], ["O", 0.4533, 0.2198, 0.145], ["O", 0.3566, 0.5154, 0.3193], ["N", 0.9694, 0.0861, 0.7665], ["Nd", 0.998, 0.56, 0.0708], ["N", 0.9929, 0.2922, 0.5787], ["Nd", 0.62, 0.3515, 0.6967], ["Nd", 0.8784, 0.4387, 0.448], ["Ta", 0.3252, 0.3718, 0.7222], ["Nd", 0.9514, 0.235, 0.1004], ["N", 0.9869, 0.7916, 0.3977], ["O", 0.1154, 0.4533, 0.402], ["N", 0.5475, 0.205, 0.5421], ["N", 0.6172, 0.0878, 0.3349], ["Nd", 0.78, 0.7036, 0.8536], ["O", 0.4678, 0.8842, 0.4713], ["O", 0.1376, 0.1918, 0.0076], ["Ta", 0.6521, 0.6221, 0.5519], ["Ta", 0.7434, 0.3855, 0.9503], ["O", 0.9437, 0.7442, 0.1694]]}, "structure_after_r2scan": {"lattice_angstrom": [[11.172, 0.073, 0.202], [0.073, 11.26, 0.108], [0.202, 0.108, 11.409]], "sites_fractional": [["Nd", 0.1831, 0.0832, 0.8284], ["O", 0.0682, 0.0596, 0.5122], ["Ta", 0.7039, 0.534, 0.1715], ["Nd", 0.9536, 0.0107, 0.3237], ["O", 0.5851, 0.4579, 0.2525], ["Nd", 0.4709, 0.8239, 0.6964], ["Ta", 0.8304, 0.7401, 0.3114], ["Ta", 0.9378, 0.1319, 0.6155], ["N", 0.429, 0.2327, 0.7889], ["Nd", 0.2869, 0.5833, 0.521], ["N", 0.4646, 0.9194, 0.2107], ["O", 0.2995, 0.7454, 0.6366], ["Nd", 0.4686, 0.319, 0.3602], ["Ta", 0.461, 0.1118, 0.6714], ["N", 0.7806, 0.6869, 0.4716], ["N", 0.33, 0.3489, 0.554], ["O", 0.3822, 0.7427, 0.8705], ["Nd", 0.9816, 0.8928, 0.0219], ["N", 0.1537, 0.9108, 0.1888], ["O", 0.7712, 0.8795, 0.9574], ["Nd", 0.3374, 0.8588, 0.0383], ["N", 0.1227, 0.3958, 0.1361], ["Nd", 0.685, 0.9857, 0.1348], ["O", 0.1815, 0.3023, 0.8019], ["O", 0.3523, 0.0751, 0.9845], ["Ta", 0.935, 0.7439, 0.5712], ["Ta", 0.1251, 0.769, 0.2801], ["O", 0.6778, 0.6984, 0.2223], ["Nd", 0.7531, 0.0492, 0.8289], ["Ta", 0.4714, 0.9986, 0.3535], ["O", 0.7775, 0.2785, 0.3924], ["Nd", 0.1656, 0.2368, 0.4591], ["O", 0.5873, 0.35, 0.9335], ["Nd", 0.1787, 0.7087, 0.8058], ["O", 0.6243, 0.6757, 0.7132], ["O", 0.167, 0.8911, 0.9164], ["Ta", 0.2054, 0.4616, 0.2673], ["Ta", 0.6996, 0.1539, 0.4674], ["O", 0.1991, 0.5132, 0.7], ["Nd", 0.222, 0.9066, 0.5268], ["N", 0.318, 0.0182, 0.6681], ["O", 0.851, 0.558, 0.2686], ["O", 0.6594, 0.5698, 0.0103], ["O", 0.8323, 0.0435, 0.496], ["O", 0.4966, 0.6263, 0.4884], ["O", 0.0742, 0.8001, 0.6364], ["N", 0.8163, 0.4147, 0.1004], ["N", 0.2531, 0.7503, 0.3803], ["O", 0.3504, 0.3519, 0.9839], ["N", 0.6961, 0.4609, 0.5585], ["Ta", 0.4679, 0.2012, 0.9806], ["Nd", 0.2483, 0.1262, 0.1788], ["O", 0.0082, 0.4041, 0.9377], ["O", 0.2116, 0.5398, 0.9433], ["Ta", 0.1783, 0.3698, 0.9754], ["O", 0.1514, 0.6187, 0.1992], ["N", 0.8841, 0.0462, 0.1296], ["O", 0.9607, 0.5815, 0.604], ["O", 0.9753, 0.6915, 0.914], ["O", 0.0661, 0.1772, 0.2777], ["O", 0.6084, 0.1059, 0.9773], ["N", 0.5729, 0.0036, 0.7308], ["Nd", 0.0086, 0.4228, 0.7366], ["O", 0.2782, 0.3046, 0.2924], ["O", 0.4483, 0.4792, 0.7448], ["O", 0.7984, 0.4765, 0.8126], ["O", 0.8128, 0.2382, 0.9209], ["O", 0.4062, 0.678, 0.1071], ["O", 0.7717, 0.8923, 0.2997], ["O", 0.8345, 0.8085, 0.6867], ["O", 0.7662, 0.1846, 0.6542], ["O", 0.324, 0.0852, 0.3789], ["Nd", 0.4598, 0.71, 0.2928], ["Nd", 0.4358, 0.5537, 0.9539], ["O", 0.4532, 0.2156, 0.1438], ["O", 0.3545, 0.5169, 0.3226], ["N", 0.9744, 0.0761, 0.7661], ["Nd", 0.9962, 0.5636, 0.0763], ["N", 0.9926, 0.2919, 0.5808], ["Nd", 0.6228, 0.3425, 0.7053], ["Nd", 0.8806, 0.4446, 0.4511], ["Ta", 0.3223, 0.374, 0.7144], ["Nd", 0.9524, 0.2365, 0.1062], ["N", 0.9857, 0.796, 0.3986], ["O", 0.1085, 0.4557, 0.4025], ["N", 0.5495, 0.2102, 0.5448], ["N", 0.6147, 0.095, 0.3345], ["Nd", 0.7788, 0.7032, 0.854], ["O", 0.4715, 0.8806, 0.4701], ["O", 0.1369, 0.1936, 0.0103], ["Ta", 0.6458, 0.6169, 0.5585], ["Ta", 0.752, 0.3871, 0.9484], ["O", 0.9473, 0.7519, 0.1723]]}, "run_times": ["r²SCAN and HSE06 on the channel's crystal in our DFT code (4 atoms): 11 s on 16 vCPUs (Intel Xeon).", "melt, quench and vibrations of the glass with PET-MAD, 6 runs (93 atoms): 1,713 to 1,900 s each on 4 vCPUs (AMD EPYC).", "r²SCAN relaxation of the glass in our DFT code, 6 runs (93 atoms): 199 to 787 s each on 16 vCPUs (AMD EPYC, Intel Xeon).", "levels of the glass in our DFT code, once with HSE06 and twice with dielectric-dependent PBE0, 6 runs (93 atoms): 204 to 430 s each on 16 vCPUs (AMD EPYC, Intel Xeon).", "melt and quench of the insulator on the channel with PET-MAD, 10 runs (282 atoms): 1,299 to 1,952 s each on 16 vCPUs (AMD EPYC).", "r²SCAN relaxation of the stack in our DFT code, 10 runs (372 atoms): 650 to 1,608 s each on 16 vCPUs (AMD EPYC, Intel Xeon)."]}